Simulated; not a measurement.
{"formula": "C22H8F14N2O4", "space_group": "P-1", "property": "spin–orbit splittings at the band edges", "method": {"name": "r²SCAN with spin–orbit coupling", "program": "dft", "known_error": "In our tests on 11 semiconductors with no atom heavier than tellurium, r²SCAN's split-off energies were typically 5% under the measured ones (in Carrier and Wei, arXiv:cond-mat/0403409), while its gaps are usually too narrow, and its spin splittings have had only one test against measurement (Sakano et al., arXiv:1205.3005)."}, "notes": ["The bands, and so the gap, were made self-consistent with spin–orbit coupling, with no atom moved.", "The crystal has an inversion, which with time reversal keeps every level twofold, so no band's spins are split.", "Coordinates of k are in the reciprocal axes of the conventional cell.", "The remaining notes are on the crystal's structure and ground state.", "In a crystal of molecules, the gap in r²SCAN+rVV10 was typically 35 to 45% narrower than by G₀W₀ in our tests."], "caution": "The crystal's structure or ground state is in some doubt; see the notes after the results.", "structure": {"cell": {"a": 4.846, "b": 10.01, "c": 11.285, "alpha": 67.96, "beta": 81.28, "gamma": 92.61}, "sites": [["C", "2i", -0.0098, 0.4265, 0.3078], ["C", "2i", 0.0863, 0.6757, 0.1192], ["C", "2i", 0.1105, 0.1876, 0.3212], ["C", "2i", 0.2084, 0.5381, 0.2006], ["C", "2i", 0.2538, 0.2914, 0.475], ["C", "2i", 0.3002, 0.7985, 0.0148], ["C", "2i", 0.2764, 0.0659, 0.374], ["C", "2i", 0.2896, 0.9598, 0.3233], ["C", "2i", 0.4118, 0.1661, 0.5277], ["C", "2i", 0.4215, 0.059, 0.4749], ["C", "2i", 0.4461, 0.8436, 0.3723], ["H", "2i", 0.0913, 0.5292, 0.621], ["H", "2i", 0.1762, 0.603, 0.7356], ["H", "2i", 0.1769, 0.9684, 0.2452], ["H", "2i", 0.4563, 0.7594, 0.334], ["O", "2i", 0.0343, 0.8057, 0.7593], ["O", "2i", 0.2338, 0.3855, 0.5182], ["N", "2i", 0.1265, 0.2977, 0.3694], ["F", "2i", 0.0445, 0.2668, 0.7993], ["F", "2i", 0.1023, 0.3632, 0.9413], ["F", "2i", 0.1613, 0.9077, 0.9525], ["F", "2i", 0.3327, 0.4794, 0.1187], ["F", "2i", 0.4156, 0.5789, 0.2536], ["F", "2i", 0.4428, 0.753, 0.9298], ["F", "2i", 0.4821, 0.848, 0.0711]], "relaxed_in": "r²SCAN+rVV10", "starting_structure": "a measured one from the Crystallography Open Database"}, "values": {"r²SCAN_gap_without_the_coupling_eV": 2.17, "r²SCAN_gap_with_the_coupling_eV": 2.17, "valence_top_at": "zone-boundary point k = (0.5, 0, 0)", "conduction_bottom_at": "Γ", "valence_spin_splitting_meV": 0, "valence_spin_splitting_coefficient_α_eV_Å": 0, "conduction_spin_splitting_meV": 0, "conduction_spin_splitting_coefficient_α_eV_Å": 0}, "ground_state": {"method": "r²SCAN+rVV10", "program": "dft", "energy_above_hull_meV_per_atom": 204, "magnetic_order": "none"}, "notes_on_the_results": {"notes": ["Without the coupling, neither edge is a threefold level that lies clear of the other bands, so no split-off energy is given.", "The remaining notes are on the crystal's structure and ground state.", "Its volume ends 9% smaller and its cell's a ends 7% shorter than in the measured structure from which it began. The calculation leaves out thermal and zero-point expansion."]}, "run_times": {"this_property": ["r²SCAN single point, 2 runs (50 atoms): 6 s (20 k-points) and 18 s (84 k-points) on 16 vCPUs (AMD EPYC).", "r²SCAN single point with band energies, 2 runs (50 atoms, 20 k-points): 9 s (bands at 31 k-points) and 16 s (bands at 69 k-points) on 16 vCPUs (AMD EPYC).", "r²SCAN+SOC single point with band energies (50 atoms, 20 k-points, with a search for the band edges over many further k-points): 33 s on 16 vCPUs (AMD EPYC).", "Together these used 22 vCPU-minutes."]}}